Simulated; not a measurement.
{"material": "amorphous As₂₉Ge₂₂Sb₁₀Te₃₉", "family": "selector and phase-change alloys", "design": {"base": "Te", "second": "Sb", "second_percent": 10, "third": "Ge", "third_percent": 22, "fourth": "As", "fourth_percent": 29}, "nominal_atomic_percent": {"As": 29.0, "Ge": 22.0, "Sb": 10.0, "Te": 39.0}, "method": "One cell of this glass, which learned potentials quenched from the melt and DFT then relaxed. One cell's values scatter about the glass's. The melts were cooled under a load, which was chosen to bring six trial glasses near their measured densities. So fast a quench leaves more disorder than a real glass has, and the composition may really crystallise or unmix. VASP then calculated the cells in r²SCAN+rVV10 at one k-point, without spin. A cell counts as relaxed if no force is over 0.15 eV/Å. A learned potential proposes how the ions follow a strain or a field, and directions in which it slides are pinned. That can leave one cell's modulus a fifth too high. The moduli are Voigt's averages, an upper bound. Neighbours are counted within 0.4 Å of the sum of their covalent radii but not across four-membered rings, and their means are over the atoms. The mean bond length averages each kind of bond's median. The formation energy is from the elements' crystals and molecules, whose runs had their own cutoff and k-meshes, with no correction. The electrons' responses are plain r²SCAN's. The spectrum is of independent electrons on a finer mesh, with the empty bands raised by HSE06's shift. Tauc's line is fitted where α is 100,000 to 400,000 per cm. The index is at 1550 nm, from that spectrum alone. The index leaves out the defects' absorption, below the Tauc gap or under 0.25 eV in r²SCAN. A nearly gapless cell's index can be a fifth from the others'.", "check_against_measurements": {"summary": "Against measurements on chalcogenide films and glasses, this method's mean error, and its root-mean-square error in a change, were: density 3% low and 4% (32 cases, and 1 with no value); Young's modulus 14% low and 20% (32 cases); index 7% high and 11% (18 cases); dielectric constant κ 4% high and 24% (8 cases, and 2 with no value); Tauc gap 22% low and 29% (27 cases). Over amorphous materials of all sorts, they were 1% high and 2% for 50 bond lengths, and 1% high and 13% for 53 coordination numbers. Between like materials the Tauc gap did no better than predicting no change. There were too few cases to judge dielectric constant κ. No formation energy or thermal conductivity was compared.", "properties": {"density": {"bar": "met", "least_change_taken_as_resolved": "10%"}, "Young's modulus": {"bar": "missed, with an error in a change of 20%, against a bar of 13% and 44% for predicting no change", "least_change_taken_as_resolved": "22%"}, "refractive index": {"bar": "missed, with an error in a change of 11%, against a bar of 3.5% and 22% for predicting no change", "least_change_taken_as_resolved": "13%"}, "mean bond length": {"bar": "missed, with an error in a change of 2.7% among films, against a bar of 2% and 22% for predicting no change", "least_change_taken_as_resolved": "4%"}, "mean coordination number": {"bar": "missed, with an error in a change of 13% (15% among films), against a bar of 10% and 69% for predicting no change", "least_change_taken_as_resolved": "17%"}}, "failed": {"Tauc gap, between like materials": "an error in a change of 29%, against a bar of 9% and 24% for predicting no change"}}, "doubts": ["Its gap in r²SCAN is under 0.25 eV on the spectrum's finer mesh, and defect levels often inflate such a cell's ε∞, which here is 16.5."], "atoms_in_the_cell": {"As": 30, "Ge": 23, "Sb": 10, "Te": 40}, "density_g_per_cm3": 5.361, "youngs_modulus_gpa": 22.588, "mean_coordination": 2.874, "mean_bond_length_angstrom": 2.634, "formation_energy_ev_per_atom": 0.073, "static_dielectric_constant": 27.848, "refractive_index": 4.528, "tauc_gap_ev": 0.569, "bulk_modulus_gpa": 18.659, "shear_modulus_gpa": 8.699, "electronic_dielectric_constant": 16.463, "hse06_gap_between_levels_at_gamma_ev": 0.657, "failures": [], "structure_from_the_learned_potential": {"cubic_cell_side_angstrom": 14.583, "positions_angstrom": {"As": [[4.342, 0.38, 8.429], [11.442, 14.415, 11.466], [2.967, 13.245, 9.597], [2.735, 11.725, 13.235], [0.796, 0.602, 11.699], [0.034, 1.933, 3.953], [8.53, 2.745, 11.92], [6.599, 1.253, 12.207], [0.037, 14.375, 2.777], [11.655, 12.523, 3.54], [12.603, 0.516, 1.438], [6.023, 2.028, 0.657], [13.629, 13.284, 4.785], [2.481, 7.887, 1.607], [8.367, 14.058, 9.225], [9.929, 2.096, 13.857], [9.466, 7.798, 8.855], [8.623, 6.192, 10.531], [5.945, 12.149, 7.306], [7.716, 13.784, 13.106], [6.53, 7.342, 11.261], [2.656, 7.375, 13.756], [2.111, 11.716, 1.038], [11.331, 6.662, 2.962], [1.809, 1.751, 5.654], [12.798, 0.902, 5.625], [10.103, 14.239, 13.566], [10.163, 7.253, 12.138], [13.334, 9.678, 2.317], [10.977, 0.286, 3.291]], "Ge": [[8.767, 9.237, 12.879], [9.747, 1.208, 10.403], [1.152, 4.171, 11.149], [0.995, 13.645, 8.108], [3.602, 11.74, 7.741], [0.114, 10.39, 0.41], [9.668, 7.466, 1.363], [2.583, 8.436, 10.317], [6.374, 0.818, 9.732], [3.808, 10.024, 1.668], [11.972, 6.684, 6.258], [0.459, 8.521, 13.433], [4.883, 2.247, 2.87], [4.073, 4.669, 6.223], [11.278, 4.234, 3.088], [8.03, 12.474, 11.08], [3.532, 3.46, 14.045], [8.398, 1.858, 1.203], [4.5, 9.856, 12.585], [10.394, 12.156, 5.621], [8.9, 3.264, 6.785], [10.303, 8.17, 5.081], [4.085, 6.217, 2.428]], "Sb": [[13.845, 7.041, 2.15], [7.362, 9.793, 7.403], [14.338, 10.059, 6.514], [4.293, 4.811, 9.029], [13.106, 1.632, 12.635], [4.067, 13.998, 12.931], [6.035, 12.744, 4.684], [10.72, 14.282, 7.262], [5.63, 13.901, 0.833], [0.48, 12.363, 11.666]], "Te": [[5.521, 7.805, 8.861], [13.232, 12.147, 13.8], [13.099, 3.961, 11.057], [12.016, 4.086, 5.611], [0.027, 1.479, 7.637], [9.355, 5.683, 14.066], [3.556, 0.018, 2.753], [6.927, 3.202, 8.79], [8.252, 10.905, 4.68], [8.355, 6.938, 6.561], [13.028, 7.006, 14.01], [8.731, 14.035, 2.128], [13.46, 12.447, 8.861], [2.854, 3.841, 2.169], [0.697, 10.54, 3.823], [10.261, 9.795, 0.477], [10.019, 10.866, 11.14], [0.006, 9.235, 11.014], [5.679, 11.42, 10.649], [11.329, 10.098, 6.916], [6.161, 6.039, 0.856], [4.503, 6.907, 4.918], [2.555, 9.335, 7.705], [1.943, 0.958, 14.065], [2.177, 12.902, 5.887], [8.593, 0.759, 5.809], [5.942, 10.286, 0.232], [12.84, 3.176, 1.302], [10.866, 2.686, 8.604], [8.744, 3.717, 2.962], [1.565, 6.102, 9.296], [5.228, 5.156, 12.014], [1.321, 5.038, 13.723], [2.969, 2.316, 9.789], [11.92, 6.798, 8.86], [1.552, 4.346, 5.692], [14.399, 7.352, 5.611], [7.539, 7.487, 2.868], [4.451, 10.422, 4.188], [5.62, 2.73, 5.332]]}}, "structure_relaxed_by_dft": {"cubic_cell_side_angstrom": 14.693, "positions_angstrom": {"As": [[4.38, 0.324, 8.47], [11.555, 14.585, 11.539], [3.079, 13.299, 9.721], [2.804, 11.692, 13.288], [0.812, 0.606, 11.68], [14.33, 1.967, 4.159], [8.595, 2.785, 12.072], [6.686, 1.247, 12.289], [14.676, 14.612, 2.782], [11.798, 12.669, 3.658], [12.614, 0.53, 1.478], [6.14, 1.976, 0.622], [13.869, 13.314, 4.786], [2.49, 7.94, 1.571], [8.467, 14.254, 9.349], [10.036, 2.11, 13.955], [9.627, 7.994, 9.042], [8.675, 6.35, 10.657], [6.04, 12.144, 7.349], [7.847, 13.915, 13.204], [6.554, 7.466, 11.38], [2.651, 7.503, 13.812], [2.173, 11.771, 0.964], [11.423, 6.817, 3.031], [1.608, 1.815, 5.707], [12.948, 0.685, 5.872], [10.252, 14.375, 13.66], [10.189, 7.444, 12.271], [13.469, 9.721, 2.359], [11.034, 0.323, 3.399]], "Ge": [[8.81, 9.474, 13.021], [9.845, 1.311, 10.506], [1.009, 4.146, 11.126], [1.071, 13.696, 8.247], [3.661, 11.773, 7.83], [0.124, 10.457, 0.423], [9.798, 7.592, 1.379], [2.393, 8.388, 10.358], [6.402, 0.833, 9.81], [3.886, 10.055, 1.604], [12.013, 6.764, 6.343], [0.408, 8.592, 13.525], [4.908, 2.222, 2.794], [4.106, 4.611, 6.172], [11.344, 4.366, 3.085], [8.238, 12.616, 11.177], [3.652, 3.489, 13.979], [8.53, 1.859, 1.206], [4.623, 9.723, 12.594], [10.343, 12.288, 5.649], [8.85, 3.39, 6.899], [10.41, 8.412, 5.256], [4.156, 6.258, 2.297]], "Sb": [[13.938, 7.066, 2.171], [7.238, 9.927, 8.359], [14.466, 10.166, 6.52], [4.283, 4.734, 8.985], [13.261, 1.603, 12.771], [4.179, 13.967, 13.047], [6.141, 12.603, 4.698], [10.585, 14.467, 7.319], [5.684, 13.953, 0.837], [0.511, 12.421, 11.74]], "Te": [[5.436, 7.775, 8.988], [13.355, 12.227, 13.871], [13.056, 3.994, 11.3], [12.093, 4.177, 5.635], [0.008, 1.431, 7.829], [9.493, 5.806, 14.186], [3.599, 14.686, 2.707], [6.968, 3.265, 8.967], [8.44, 11.004, 4.351], [8.37, 7.38, 6.779], [13.142, 7.048, 14.127], [8.88, 14.16, 2.176], [13.607, 12.532, 8.971], [2.949, 3.866, 2.004], [0.779, 10.569, 3.824], [10.316, 9.955, 0.526], [10.23, 11.029, 11.29], [14.578, 9.323, 11.092], [5.918, 11.44, 10.733], [11.361, 10.298, 7.068], [6.329, 6.034, 0.82], [4.547, 6.839, 4.857], [2.526, 9.379, 7.753], [2.064, 0.936, 13.992], [2.242, 12.988, 6.004], [8.533, 0.891, 5.866], [6.067, 10.173, 0.1], [12.942, 3.184, 1.358], [10.892, 2.764, 8.626], [8.803, 3.823, 2.859], [1.439, 6.045, 9.243], [5.293, 5.256, 12.109], [1.417, 5.097, 13.687], [2.906, 2.277, 9.745], [11.989, 6.783, 8.965], [1.578, 4.371, 5.561], [14.447, 7.467, 5.67], [7.662, 7.45, 2.887], [4.459, 10.379, 4.176], [5.597, 2.632, 5.284]]}}, "run_times": ["melt and quench on a learned NEP in LAMMPS, and an anneal on PET-MAD-S 1.6, 6 runs (97 to 103 atoms): 1,087 to 2,005 s each on 4 vCPUs (AMD EPYC).", "r²SCAN+rVV10 relaxation in VASP, 6 runs (97 to 103 atoms): 511 to 1,121 s each on 16 vCPUs (AMD EPYC).", "r²SCAN response to a field in VASP, 3 runs (97 to 103 atoms): 1,778 to 3,628 s each on 16 vCPUs (AMD EPYC, Intel Xeon).", "r²SCAN+rVV10 force constants in VASP, 3 runs (97 to 103 atoms): 539 to 649 s each on 16 vCPUs (AMD EPYC, Intel Xeon).", "r²SCAN+rVV10 elastic constants in VASP, 6 runs (97 to 103 atoms): 588 to 1,578 s each on 16 vCPUs (AMD EPYC, Intel Xeon).", "HSE06 levels in VASP, 4 runs (97 to 103 atoms): 175 to 277 s each on 16 vCPUs (AMD EPYC).", "r²SCAN optical spectrum in VASP, 4 runs (97 to 103 atoms): 337 to 862 s each on 16 vCPUs (AMD EPYC, Intel Xeon).", "r²SCAN response to a field in VASP, with no result: 7,732 s on 16 vCPUs (AMD EPYC)."]}